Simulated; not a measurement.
{"material": "amorphous SiO₂/largely crystalline HfO₂ with an oxide layer of Hg, at 3.6×10¹⁴ cations/cm²", "family": "thinner and thicker dipole layers between amorphous silica and largely crystalline hafnia", "design": {"dopant": "Hg", "codopant": null, "share": 50, "cations": 4}, "added_cations_1e14_per_cm2": {"Hg": 3.63}, "method": "Learned potentials made this structure. NEP89 quenched the two films, and PET-MAD relaxed them, and then, with every mass set to 25 u, melted the middle of the stack at 5000 K, held it at 3200 K for 4.5 ps, cooled it to 1400 K in 9 ps and then to 100 K, and relaxed it. r²SCAN at 500 eV (PAW, Γ point, dipole correction) then relaxed it for up to 12 steps, towards 0.12 eV/Å. Atoms tagged 0 stayed where the potentials put them, and those tagged 2 moved as one body. The undoped stacks' and crystalline oxides' values were calculated beforehand in the DFT code, with the same PAW files. A threshold shift is the vacuum step of a blank, which is the same stack with a layer of HfO₂, less this stack's. The blank's layer has as many cations as this one. What HSE06 adds to the blank is taken from a blank with eight. No cell was tested for whether bonds still join the silica to the hafnia.", "check_against_measurements": "At this dose the method failed its check. With La, Al and Y, mean shifts from the blank were 0.165 V off, where predicting no shift gives 0.166, though the three came out in the measured order. From the stack with no layer, which wasn't the check's zero, they were 0.05 V off. The measured values were interpolated or scaled from other doses, and the other elements and quantities are unchecked at this one. No measured shift was compared for Hg.", "limits": "There is no silicon channel, gate metal or fixed charge, and the layer was put at the interface by hand. The potentials have no explicit long-range electrostatics. PET-MAD's energies favour large dipoles more than r²SCAN's do, so it probably exaggerates differences between layers. The slab's free faces can set its gap. The melt's height is fixed by an assumed volume for each oxide, which the added thickness mostly repeats.", "note": "This is one small glass. Its step scatters from glass to glass by 0.6 to 1.2 V, depending on the layer, so only the mean of many is a prediction. A state's shares are as the DFT code divides it among the atoms, and another division would give other shares.", "zero_of_the_shifts": "The blank only adds HfO₂ to HfO₂, which should shift nothing, yet its vacuum step lies 0.21 ± 0.05 V from that of the stack with no layer, for an unknown cause. So the zero of these shifts is unsure by about that much, and those from the blank were mostly more negative than the measured ones.", "threshold_shift_of_all_cells_V": {"mean": -0.625, "standard_error": 0.087, "cells": 96, "mean_from_the_stack_with_no_layer": -0.365}, "r2SCAN": {"vacuum_step_hafnia_less_silica_eV": 0.119, "slab_gap_eV": 1.442, "highest_filled_state_shares": {"O": 0.96, "Si": 0.0, "Hf": 0.04, "Hg": 0.0}, "lowest_empty_state_shares": {"O": 0.44, "Si": 0.02, "Hf": 0.04, "Hg": 0.5}, "threshold_shift_V": -1.971, "largest_force_left_eV_per_angstrom": 1.188, "dopants": {"Hg": {"effective_coordination_number": 2.55, "oxygen_bond_angstrom": 2.097, "share_of_its_oxygens_on_Si": 0.6, "share_of_its_oxygens_on_Hf": 0.7}}, "Si_O_Si_bridges": 41, "oxygens_on_one_Si": 14, "O_O_bonds": 0}, "structure_from_the_learned_potentials": {"cell_angstrom": [10.5, 10.5, 28.0], "elements": "O O O O Si O Si O O O O O Si O O Si Si Si O Si Si O O O Si O Si O O Si O O O Si O O O O O Si Si O O Si O O O O O Si Si O O O O O O Si Si O Si O O O Si Si O O Si O O Si O O Hf Hf O O O O O O O O O Hf Hf O Hf O Hf Hf Hf Hf O O Hf O Hf O O O O O O O O Hf Hf O Hf Hf Hf O O O Hf O O O O O O Hf O Hf O O O O O O Hf Hf O O O Hf O O O O Hf Hf O Hg O Hg O Hg Hg O", "tags": "10110000110111101011100100001110110111110001000101110100000011100101001011211212112221121211122221221211121222221122222121121111121221211112221211111111", "positions_angstrom": [[4.21, 6.729, 10.826], [8.443, 6.073, 7.929], [5.448, 3.685, 16.926], [4.93, 9.183, 11.336], [9.724, 2.888, 8.41], [2.887, 0.908, 8.115], [4.263, 3.494, 7.083], [10.034, 6.24, 5.919], [2.153, 8.174, 10.004], [9.265, 3.172, 13.616], [4.219, 4.968, 6.416], [10.09, 6.406, 10.266], [3.341, 1.806, 9.383], [6.116, 6.022, 15.219], [0.922, 6.512, 12.386], [7.697, 0.242, 5.94], [0.182, 2.878, 12.83], [8.454, 5.959, 6.296], [6.088, 0.823, 12.28], [0.754, 5.548, 11.092], [6.198, 2.52, 16.008], [3.634, 6.554, 8.278], [2.22, 6.694, 6.113], [1.932, 1.787, 10.258], [1.938, 1.7, 7.028], [7.77, 4.581, 5.706], [6.352, 8.117, 6.2], [4.83, 7.526, 6.055], [7.762, 5.266, 10.358], [5.633, 0.09, 10.915], [0.374, 9.984, 10.187], [3.028, 2.708, 6.327], [8.895, 8.711, 9.04], [9.003, 5.598, 9.377], [8.655, 2.882, 7.223], [9.626, 1.814, 9.636], [6.554, 7.162, 11.793], [6.512, 4.581, 12.601], [1.284, 2.72, 14.013], [0.402, 1.124, 10.438], [7.491, 9.409, 8.583], [9.236, 10.458, 5.496], [0.541, 7.594, 8.014], [9.961, 9.284, 14.97], [6.641, 9.567, 5.468], [3.904, 3.24, 8.675], [10.012, 4.357, 9.045], [6.778, 10.099, 9.867], [6.643, 8.289, 7.782], [2.996, 6.794, 9.766], [7.36, 5.756, 11.896], [4.401, 7.527, 13.35], [7.672, 0.173, 7.574], [10.226, 8.27, 13.72], [0.144, 10.117, 7.781], [0.609, 8.67, 5.613], [5.844, 3.1, 6.912], [0.024, 8.908, 8.862], [0.727, 7.261, 6.414], [7.322, 1.73, 5.388], [10.095, 6.704, 13.341], [0.446, 4.067, 11.718], [2.058, 5.504, 10.144], [1.306, 0.767, 5.856], [0.179, 10.134, 6.151], [5.033, 7.648, 11.868], [0.671, 2.4, 7.829], [8.731, 6.25, 12.605], [3.73, 6.478, 6.68], [7.495, 7.1, 5.654], [4.533, 1.062, 10.174], [7.357, 3.101, 6.294], [6.048, 9.47, 14.611], [4.336, 1.691, 18.85], [7.464, 7.067, 22.184], [3.977, 3.614, 18.376], [10.046, 8.651, 18.984], [8.612, 1.817, 22.612], [10.415, 2.749, 16.541], [8.938, 3.569, 20.799], [10.313, 1.99, 19.035], [9.682, 8.317, 16.268], [3.361, 5.314, 22.61], [0.964, 3.564, 20.606], [0.925, 8.817, 22.565], [3.652, 0.033, 17.72], [10.374, 0.066, 18.471], [8.613, 8.815, 22.612], [0.753, 3.794, 18.364], [6.212, 3.569, 20.599], [4.595, 0.398, 14.474], [1.446, 1.615, 15.74], [3.264, 6.941, 18.516], [7.464, 3.567, 22.186], [3.367, 8.821, 22.608], [6.171, 8.819, 22.553], [4.803, 8.819, 21.079], [1.675, 0.268, 17.601], [10.055, 8.818, 21.09], [3.366, 1.818, 22.608], [0.545, 5.162, 16.752], [3.683, 3.567, 20.791], [8.698, 0.154, 17.526], [10.218, 5.65, 14.531], [4.232, 6.697, 16.798], [3.688, 7.068, 20.799], [7.68, 3.08, 15.81], [4.803, 1.819, 21.078], [7.467, 0.066, 22.185], [0.922, 1.819, 22.567], [10.055, 1.818, 21.091], [2.217, 3.566, 22.189], [7.404, 9.829, 16.317], [2.362, 3.009, 17.324], [8.936, 7.07, 20.794], [6.166, 5.318, 22.556], [2.217, 7.067, 22.19], [6.214, 7.066, 20.597], [0.966, 7.07, 20.605], [5.481, 2.345, 14.527], [3.686, 0.07, 20.792], [10.109, 5.356, 19.017], [6.608, 7.999, 16.866], [2.221, 0.067, 22.19], [1.633, 7.482, 17.631], [6.365, 5.934, 17.144], [8.564, 10.068, 14.754], [4.05, 8.865, 18.831], [0.067, 1.465, 11.996], [0.919, 5.322, 22.557], [5.003, 5.426, 18.865], [8.609, 5.32, 22.608], [4.8, 5.317, 21.081], [9.336, 4.245, 15.701], [6.171, 1.82, 22.552], [2.483, 5.005, 18.818], [3.181, 10.493, 13.224], [10.264, 6.962, 17.7], [8.35, 5.573, 16.974], [8.939, 0.067, 20.799], [0.965, 0.066, 20.61], [6.214, 0.067, 20.599], [5.052, 7.827, 15.251], [10.051, 5.321, 21.084], [4.007, 9.406, 16.054], [7.488, 2.246, 12.921], [6.097, 0.943, 16.538], [2.322, 5.057, 15.183], [3.411, 1.274, 15.872], [4.654, 4.667, 13.903], [2.393, 9.337, 11.758], [0.613, 10.407, 15.145]]}, "structure_after_r2SCAN": {"cell_angstrom": [10.5, 10.5, 28.0], "elements": "O O O O Si O Si O O O O O Si O O Si Si Si O Si Si O O O Si O Si O O Si O O O Si O O O O O Si Si O O Si O O O O O Si Si O O O O O O Si Si O Si O O O Si Si O O Si O O Si O O Hf Hf O O O O O O O O O Hf Hf O Hf O Hf Hf Hf Hf O O Hf O Hf O O O O O O O O Hf Hf O Hf Hf Hf O O O Hf O O O O O O Hf O Hf O O O O O O Hf Hf O O O Hf O O O O Hf Hf O Hg O Hg O Hg Hg O", "tags": "10110000110111101011100100001110110111110001000101110100000011100101001011211212112221121211122221221211121222221122222121121111121221211112221211111111", "positions_angstrom": [[4.355, 6.752, 10.729], [8.443, 6.073, 7.929], [5.101, 3.597, 16.972], [4.918, 9.21, 11.43], [9.724, 2.888, 8.41], [2.887, 0.908, 8.115], [4.263, 3.494, 7.083], [10.034, 6.24, 5.919], [2.189, 8.155, 9.999], [9.218, 3.171, 13.553], [4.219, 4.968, 6.416], [10.184, 6.425, 10.25], [3.342, 1.808, 9.381], [5.442, 5.871, 15.247], [1.0, 6.605, 12.373], [7.697, 0.242, 5.94], [0.191, 2.919, 12.819], [8.454, 5.959, 6.296], [6.164, 0.85, 12.206], [0.829, 5.593, 11.104], [5.836, 2.516, 15.951], [3.634, 6.554, 8.278], [2.22, 6.694, 6.113], [1.932, 1.798, 10.255], [1.938, 1.7, 7.028], [7.77, 4.581, 5.706], [6.352, 8.117, 6.2], [4.83, 7.526, 6.055], [7.8, 5.5, 10.299], [5.629, 0.076, 10.909], [0.38, 9.984, 10.184], [3.028, 2.708, 6.327], [8.893, 8.712, 9.056], [9.08, 5.655, 9.34], [8.655, 2.882, 7.223], [9.627, 1.82, 9.643], [6.543, 7.19, 11.994], [6.858, 4.517, 12.444], [1.22, 2.766, 14.049], [0.41, 1.124, 10.428], [7.491, 9.409, 8.583], [9.236, 10.458, 5.496], [0.541, 7.594, 8.014], [9.628, 9.298, 14.955], [6.641, 9.567, 5.468], [3.904, 3.24, 8.675], [10.012, 4.357, 9.045], [6.743, 10.054, 9.859], [6.643, 8.289, 7.782], [3.059, 6.793, 9.765], [7.471, 5.872, 11.845], [4.186, 7.416, 13.267], [7.672, 0.173, 7.574], [10.221, 8.284, 13.82], [0.144, 10.117, 7.781], [0.609, 8.67, 5.613], [5.844, 3.1, 6.912], [0.024, 8.908, 8.862], [0.727, 7.261, 6.414], [7.322, 1.73, 5.388], [10.187, 6.752, 13.332], [0.463, 4.135, 11.756], [2.158, 5.497, 10.211], [1.306, 0.767, 5.856], [0.179, 10.134, 6.151], [5.006, 7.654, 11.894], [0.671, 2.4, 7.829], [8.813, 6.328, 12.627], [3.73, 6.478, 6.68], [7.495, 7.1, 5.654], [4.509, 1.043, 10.195], [7.357, 3.101, 6.294], [5.618, 9.405, 14.589], [3.806, 1.683, 18.806], [6.914, 7.03, 22.148], [3.454, 3.591, 18.334], [9.395, 8.645, 18.952], [8.062, 1.78, 22.576], [9.919, 2.726, 16.414], [8.388, 3.531, 20.763], [9.763, 1.975, 18.967], [9.127, 8.301, 16.178], [2.812, 5.276, 22.574], [0.414, 3.527, 20.57], [0.375, 8.779, 22.529], [3.128, -0.008, 17.802], [9.85, 0.054, 18.457], [8.063, 8.778, 22.576], [0.186, 3.763, 18.378], [5.662, 3.532, 20.563], [4.201, 0.381, 14.621], [1.082, 1.677, 15.775], [2.583, 6.908, 18.627], [6.914, 3.53, 22.15], [2.818, 8.784, 22.572], [5.621, 8.781, 22.517], [4.254, 8.782, 21.043], [1.181, 0.259, 17.65], [9.505, 8.78, 21.054], [2.817, 1.78, 22.572], [-0.16, 5.138, 16.823], [3.133, 3.53, 20.755], [8.261, 0.126, 17.355], [10.36, 5.618, 14.476], [3.303, 6.651, 16.553], [3.138, 7.031, 20.763], [7.246, 3.175, 15.558], [4.253, 1.782, 21.042], [6.917, 0.029, 22.149], [0.373, 1.782, 22.531], [9.505, 1.781, 21.055], [1.667, 3.529, 22.153], [7.057, 9.685, 16.16], [1.83, 3.059, 17.278], [8.386, 7.033, 20.758], [5.617, 5.281, 22.52], [1.667, 7.03, 22.154], [5.664, 7.029, 20.561], [0.416, 7.033, 20.569], [4.957, 2.384, 14.537], [3.137, 0.033, 20.756], [9.49, 5.296, 19.017], [6.051, 7.848, 16.79], [1.672, 0.03, 22.154], [0.945, 7.44, 17.705], [5.922, 5.793, 17.13], [8.206, 9.991, 14.571], [3.47, 8.763, 18.806], [0.074, 1.507, 11.988], [0.369, 5.284, 22.521], [4.411, 5.488, 18.716], [8.059, 5.283, 22.572], [4.251, 5.28, 21.045], [8.996, 4.215, 15.553], [5.621, 1.783, 22.516], [1.92, 4.966, 18.814], [2.932, 10.462, 13.262], [9.544, 6.944, 17.815], [7.842, 5.583, 16.853], [8.39, 0.03, 20.763], [0.416, 0.029, 20.574], [5.665, 0.029, 20.563], [4.552, 7.787, 15.241], [9.501, 5.283, 21.048], [3.611, 9.391, 16.083], [7.703, 1.953, 12.846], [5.814, 0.931, 16.358], [1.566, 6.019, 15.596], [3.015, 1.238, 16.014], [5.18, 4.388, 13.648], [2.345, 9.286, 11.746], [0.201, 10.47, 15.204]]}, "run_times": ["melt and quench of 2 cells with the learned potential PET-MAD, 64 runs (152 atoms): 1,968 to 5,319 s each on 4 vCPUs (AMD EPYC, Intel Xeon).", "r²SCAN relaxation, 122 runs (152 atoms): 125 to 1,780 s each on 16 vCPUs (AMD EPYC, Intel Xeon).", "HSE06 single point, 4 runs (152 atoms): 335 to 426 s each on 16 vCPUs (AMD EPYC)."]}